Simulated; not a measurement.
{"formula": "SrVSi2O7", "space_group": "Cmcm", "property": "orbital make-up of the electronic states", "method": {"name": "r²SCAN+U (U = 1 eV on V), with Löwdin's projections of the states", "program": "our DFT code", "known_error": "In our tests on eleven compounds of Cr to Ni, VASP's U, which acts on other orbitals than our DFT code's, gave the d states 1 to 9 points more of the valence edge, in one made the lowest empty state another band's, and moved the d states' centre up by up to 0.4 eV and the anion's p down by up to 0.6 in the five where those were compared, while another choice of orbitals often changes a share by 10 to 60% of itself."}, "notes": ["Our DFT code projects the states on free atoms' orbitals, made orthogonal by Löwdin's method, and our own script averages over energy, so counts and shares are approximate.", "A shell's centre is the mean energy of the middle 80% of its filled states, over all its element's atoms, and its marks are the means around their 10% and 90% points. Its count includes its share of the bonds, so a formally empty shell has one too.", "What a shell has below the lowest energy that is counted, as in the 2s bands of N, O and F, is left out, so its count can be short.", "Energies are from the valence-band top, and states are counted down to −12 eV. A shell may have gaps between its marks, so its centre is a mean and needn't be a level. Weight in a distant band can pull a mark far out, and the centre too.", "The U lowers the filled states of the shell that it acts on and raises the empty ones, so these figures depend on its size.", "The shares of the highest filled and the lowest empty state are means over any states that are degenerate with them. Those within 0.3 eV can differ, since a flatter band nearby can outweigh that state.", "The rest of the states lies in shells that aren't named, such as most elements' outer s, or in no orbital, as between the atoms. Most metals' empty p shells aren't projected on, so their neighbours' counts and shares take in part of that weight.", "The empty d shell of Sr is projected on for the shares, and not for the counts.", "The d shell of Sr is wide enough to take in part of the neighbours' states, so its weight in the filled states can be too high.", "The remaining notes are on the crystal's structure and ground state.", "r²SCAN+U can choose the wrong magnetic order, or give one to a crystal that really has none.", "A U can give moments to a compound with one d electron that really has none, as it does the metal SrVO₃, and VO₂, whose ions really pair."], "caution": "The crystal's structure or ground state is in some doubt; see the notes after the results.", "structure": {"cell": {"a": 5.311, "b": 14.597, "c": 7.034}, "sites": [["Sr", "4c", 0, 0.2956, 0.25], ["V", "4c", 0, 0.6077, 0.25], ["Si", "8f", 0, 0.1086, 0.5237], ["O", "4a", 0, 0, 0], ["O", "4c", 0, 0.4976, 0.25], ["O", "4c", 0, 0.8617, 0.25], ["O", "16h", 0.2523, 0.1537, 0.062]], "relaxed_in": "r²SCAN+U (U = 1 eV on V)", "starting_structure": "a measured one from the Crystallography Open Database"}, "values": {"filled_shells": {"V 3d": {"electrons_per_atom": 3.0, "centre_eV": -3.24, "lower_mark_eV": -5.9, "upper_mark_eV": 0.0}, "Si 3p": {"electrons_per_atom": 0.9, "centre_eV": -6.25, "lower_mark_eV": -9.1, "upper_mark_eV": -3.7}, "O 2p": {"electrons_per_atom": 5.1, "centre_eV": -4.21, "lower_mark_eV": -7.4, "upper_mark_eV": -2.4}}, "shares_within_0.3_eV_of_the_valence_band_top_percent": {"V 3d": 78, "O 2p": 18, "Sr 4d": 1, "Si 3p": 1, "the rest": 2}, "shares_within_0.3_eV_of_the_conduction_band_bottom_percent": {"V 3d": 69, "O 2p": 25, "Sr 4d": 1, "Si 3p": 1, "the rest": 5}, "shares_of_the_highest_filled_state_percent": {"V 3d": 77, "O 2p": 20, "Sr 4d": 1, "Si 3p": 1, "the rest": 1}, "shares_of_the_lowest_empty_state_percent": {"V 3d": 69, "O 2p": 22, "Sr 4d": 2, "Si 3p": 1, "the rest": 6}}, "ground_state": {"method": "r²SCAN+U", "program": "our DFT code", "energy_above_hull_meV_per_atom": 0, "magnetic_order": "antiferromagnetic"}, "notes_on_the_results": {"notes": ["The remaining notes are on the crystal's structure and ground state.", "The electrons with a U may settle in several states, and this is the lowest that a search found in this cell."]}, "run_times": {"this_property": ["Our DFT code, r²SCAN+U single point with density of states, 2 runs (44 atoms, 48 k-points, 384-point k-mesh for the density of states, spin-polarised): 2.2 to 3.7 min each on 16 vCPUs (AMD EPYC).", "Of these, the runs added for the analysis of the shells used 59 vCPU-minutes.", "Of these, the runs added for the analysis of the band edges used 35 vCPU-minutes."]}}